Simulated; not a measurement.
{"formula": "GaSn4Sb5", "space_group": "R3m", "property": "electric field gradients and quadrupole couplings", "method": {"name": "r²SCAN+rVV10", "program": "dft", "known_error": "In our tests on 74 crystals, 83 quadrupole couplings of various elements lay typically 10% from the measured ones, and within 25% four times in five, though small ones can be far off."}, "notes": ["The gradients are for atoms at rest. Vzz is the tensor's principal value of largest size. A coupling is the size of eQVzz/h, for the isotope's tabulated quadrupole moment Q (Stone, IAEA, INDC(NDS)-0833, 2021). A site's number counts its element's sites in the structure's order.", "Spin–orbit coupling is left out, which can move the gradients at and beside Sn and Sb. In our tests it moved some heavy elements' by next to nothing, and Bi's in Bi₂Se₃ by over half.", "The remaining notes are on the crystal's structure and ground state.", "With spin–orbit coupling a gap in r²SCAN+rVV10 is usually too narrow, so it needn't be nearer the real one than the gap without."], "caution": "The crystal's structure or ground state is in some doubt; see the notes after the results.", "values": {"sites": {"Ga": {"Vzz_1e21_V_per_m2": -2.06, "asymmetry": 0.0, "isotope": "69Ga", "quadrupole_coupling_size_MHz": 8.51, "highest_NQR_line_MHz": 4.25}, "Sn1": {"Vzz_1e21_V_per_m2": 2.11, "asymmetry": 0.0}, "Sn2": {"Vzz_1e21_V_per_m2": 1.23, "asymmetry": 0.0}, "Sn3": {"Vzz_1e21_V_per_m2": -9.05, "asymmetry": 0.0}, "Sn4": {"Vzz_1e21_V_per_m2": -8.89, "asymmetry": 0.0}, "Sb1": {"Vzz_1e21_V_per_m2": 15.4, "asymmetry": 0.0, "Vzz_axis": "along c (towards a neighbouring Sn)", "isotope": "121Sb", "quadrupole_coupling_size_MHz": 203, "highest_NQR_line_MHz": 60.8}, "Sb2": {"Vzz_1e21_V_per_m2": 16.1, "asymmetry": 0.0, "Vzz_axis": "along c (towards a neighbouring Sn)", "isotope": "121Sb", "quadrupole_coupling_size_MHz": 212, "highest_NQR_line_MHz": 63.5}, "Sb3": {"Vzz_1e21_V_per_m2": -11.3, "asymmetry": 0.0, "Vzz_axis": "along c", "isotope": "121Sb", "quadrupole_coupling_size_MHz": 148, "highest_NQR_line_MHz": 44.3}, "Sb4": {"Vzz_1e21_V_per_m2": -12.5, "asymmetry": 0.0, "Vzz_axis": "along c", "isotope": "121Sb", "quadrupole_coupling_size_MHz": 164, "highest_NQR_line_MHz": 49.2}, "Sb5": {"Vzz_1e21_V_per_m2": 10.3, "asymmetry": 0.0, "Vzz_axis": "along c (towards a neighbouring Ga)", "isotope": "121Sb", "quadrupole_coupling_size_MHz": 135, "highest_NQR_line_MHz": 40.4}}}, "structure": {"cell": {"a": 4.349, "c": 68.776}, "sites": [["Ga", "3a", 0, 0, 0], ["Sn", "3a", 0, 0, 0.1952], ["Sn", "3a", 0, 0, 0.3871], ["Sn", "3a", 0, 0, 0.608], ["Sn", "3a", 0, 0, 0.8004], ["Sb", "3a", 0, 0, 0.1543], ["Sb", "3a", 0, 0, 0.3461], ["Sb", "3a", 0, 0, 0.5477], ["Sb", "3a", 0, 0, 0.7397], ["Sb", "3a", 0, 0, 0.962]], "relaxed_in": "r²SCAN+rVV10", "starting_structure": "a calculated one from the Alexandria database"}, "ground_state": {"method": "r²SCAN+rVV10", "program": "dft", "energy_above_hull_meV_per_atom": 125, "magnetic_order": "none"}, "notes_on_the_results": {"notes": ["By Löwdin's projections, Sb1's p orbital along the axis of Vzz holds 1.04 electrons, and the two across it 1.18 each on average; Sb2's p orbital along the axis of Vzz holds 1.03 electrons, and the two across it 1.15 each on average; Sb4's p orbital along the axis of Vzz holds 1.26 electrons, and the two across it 1.02 each on average. These counts move charge from anions to cations, so they compare only between sites with like neighbours, and to about 0.03 electron. In our tests such counts followed large changes of a gradient, but not always those of about 10%.", "The remaining notes are on the crystal's structure and ground state.", "In r²SCAN+rVV10, a gap as narrow as this crystal's is often half the real one, or less."]}, "run_times": {"this_property": ["r²SCAN+rVV10 single point with electric field gradients (10 atoms, 169 k-points): 62 s on 4 vCPUs (Intel Xeon).", "r²SCAN+rVV10 single point (10 atoms, 169 k-points): 76 s on 4 vCPUs (Intel Xeon).", "Together these used 9.2 vCPU-minutes."]}}